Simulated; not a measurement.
{"formula": "Ag2CuF4", "space_group": "Cmmm", "property": "surface energy and band edges", "of": {"face": "(1 1 1)", "termination": "half a plane of Ag, with F at 0.50 Å beneath it as cut"}, "method": {"name": "r²SCAN on a slab, with HSE06 for the band edges that are marked so", "program": "dft", "known_error": "Magnets with a gap are untested, and on ten faces of other crystals ionisation energies were on average 0.8 eV too low in r²SCAN and 0.4 eV off in HSE06, and up to 1.7 and 1.1 too low."}, "notes": ["The slab was started in the crystal's magnetic order, and no other was tried at the face.", "The moments are sizes, for each element's outermost atoms, however deep those lie. Each is within a sphere whose radius is about 0.4 of its atom's shortest bond, so a change in that bond at the face changes the value by that alone.", "The cut leaves half of one plane on each side, and a face that ends in a whole plane can have very different values.", "The cut breaks 12.4 Ag–F (2.36 to 2.53 Å) and 5.0 Cu–F (2.11 Å) bonds per nm², for the two new faces together.", "The slab's atoms weren't shaken in DFT, so any distortion that orders the orbitals at the face may have been missed. In our tests with a U on six faces whose ions have a choice of orbitals, shaking lowered two surface energies, by 12 and 23%.", "The slab is bare and stoichiometric. A learned potential (PET-OMat) chose its cut and starting positions, from which r²SCAN relaxed it, with its middle held. A reconstruction may have been missed.", "The remaining notes are on the crystal's structure and ground state.", "r²SCAN can choose the wrong magnetic order, or give one to a crystal that really has none."], "caution": "Some of these results are doubtful; see the notes after them.", "structure": {"cell": {"a": 7.73, "b": 9.195, "c": 3.159}, "sites": [["Ag", "4e", 0.25, 0.25, 0], ["Cu", "2c", 0.5, 0, 0.5], ["F", "4g", 0.3196, 0, 0], ["F", "4j", 0, 0.2955, 0.5]], "relaxed_in": "r²SCAN", "starting_structure": "a calculated one from the Alexandria database", "slab": {"atoms": 84, "thickness_A": 16.7, "surface_cell": {"a": 8.35, "b": 9.72, "gamma": 82.9}}}, "values": {"surface_energy_J_per_m2": null, "ionisation_energy_eV": 6.27, "electron_affinity_eV": 5.3, "ionisation_energy_hse06_eV": 7.36, "electron_affinity_hse06_eV": 4.59, "gap_at_face_eV": 0.97, "tensile_surface_stress_averaged_over_directions_N_per_m": 0.8, "outer_atoms_move_out_from_slab_middle_A": {"Ag": -1.2}, "moment_within_spheres_of_topmost_atoms_μB": {"Cu": 0.74}, "their_moment_within_spheres_in_the_crystal_μB": {"Cu": 0.76}}, "ground_state": {"method": "r²SCAN", "program": "dft", "energy_above_hull_meV_per_atom": 60, "magnetic_order": "antiferromagnetic", "kind_of_order_is_decided_in_this_method": false}, "notes_on_the_results": {"notes": ["Relaxed in a learned potential, the crystal would itself distort in this face's cell. That may have lowered the surface energy by up to 0.10 J/m², so it isn't given as a value. The slab's free planes may have distorted too, so its other values are less sure.", "Relaxing moves Ag atoms by up to 1.4 Å, so the values are of a face that has rearranged, and may no longer end as it was cut.", "The surface stress isn't converged with thickness: a thinner slab gives 0.5 N/m.", "The remaining notes are on the crystal's structure and ground state.", "The crystal lies 60 meV per atom above another structure of this formula, one from our own calculations in space group P2_1/c.", "The magnetic order is undecided, since the lowest states are too close to rank with confidence.", "The gap depends on the order: in r²SCAN and on the same k-points, another state, with a net moment of 1.0 μB per formula unit, has a gap that is 0.11 eV narrower.", "Without a U, the gap in r²SCAN of a compound with moments on an open d shell can be several times too narrow."]}, "run_times": {"this_property": ["The learned potential PET-OMat, first guess at the structure, which DFT may not use (14 atoms): 9 s on 4 vCPUs (AMD EPYC).", "The learned potential PET-OMat, screening and relaxations of candidate slabs, 2 runs (at most 96 atoms): 77 s (1 face) and 4.6 min (12 faces) on 16 vCPUs.", "r²SCAN relaxation in a fixed cell, 4 runs (9 k-points, spin-polarised, cell with vacuum): from 75 s (56 atoms, 6 steps) to 6.2 min (84 atoms, 7 steps) on 16 vCPUs, summing to 13 min.", "r²SCAN single point, 8 runs (spin-polarised): from 20 s (14 atoms, 168 k-points) to 2.5 min (112 atoms, 12 k-points, cell with vacuum) on 16 vCPUs, summing to 11 min.", "r²SCAN single point with band energies, 2 runs (12 k-points, spin-polarised, cell with vacuum): 4.0 min (84 atoms, bands at 17 k-points) and 8.9 min (112 atoms, bands at 12 k-points) on 16 vCPUs (Intel Xeon).", "r²SCAN single point with band energies, 2 runs (14 atoms, bands at 1 k-point, spin-polarised): 22 s (63 k-points) and 32 s (108 k-points) on 4 vCPUs (Intel Xeon).", "HSE06 single point with band energies (14 atoms, 63 k-points, bands at 1 k-point, spin-polarised): 27 s on 16 vCPUs (AMD EPYC).", "HSE06 single point, 2 runs (4 k-points, spin-polarised, cell with vacuum): 4.2 min (70 atoms) and 5.5 min (56 atoms) on 16 vCPUs.", "Together these used 14 vCPU-hours.", "These runs were for 2 cuts of its faces together."]}}